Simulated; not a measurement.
{"formula": "LaCo2Ge2", "space_group": "I4/mmm", "property": "magnetic ordering temperature, exchange couplings and magnons", "method": {"name": "r²SCAN linear response, with a classical Monte Carlo", "program": "The DFT code and UppASD 6.0.2"}, "notes": ["The spins are turned slightly, with all the electrons free to relax, and the energy is mapped on E = −Σ J e·e over pairs of unit vectors, so a positive J favours parallel spins.", "The Curie–Weiss temperature is much rougher than an ordering temperature, and can have the wrong sign where couplings compete.", "A coupling's neighbours are the number of such pairs that an atom of its first site has, on average.", "The remaining notes are on the crystal's structure and ground state.", "r²SCAN can give a metal moments that are too large, or that the real one lacks, and can choose the wrong order."], "caution": "Some of these results are doubtful; see the notes after them.", "structure": {"cell": {"a": 4.141, "c": 10.112}, "sites": [["La", "2a", 0, 0, 0], ["Co", "4d", 0, 0.5, 0.25], ["Ge", "4e", 0, 0, 0.3621]], "relaxed_in": "r²SCAN", "starting_structure": "a calculated one from the Materials Project"}, "values": {"neel_temperature_K": 140, "mean_field_temperature_K": 229, "curie_weiss_temperature_K": -290, "model_keeps_the_order": true, "magnon_bandwidth_meV": 147, "fastest_magnon_speed_km_per_s": 62, "mean_spins_with_what_they_induce_μB": {"Co": 1.08}, "chief_couplings": [{"pair": "Co–Co", "distance_Å": 2.93, "neighbours": 2, "spins": "opposed", "J_meV": -21.8}, {"pair": "Co–Co", "distance_Å": 2.93, "neighbours": 2, "spins": "parallel", "J_meV": -3.7}, {"pair": "Co–Co", "distance_Å": 4.14, "neighbours": 4, "spins": "opposed", "J_meV": -11.8}, {"pair": "Co–Co", "distance_Å": 5.06, "neighbours": 2, "spins": "opposed", "J_meV": 2.5}, {"pair": "Co–Co", "distance_Å": 5.85, "neighbours": 2, "spins": "parallel", "J_meV": 2.8}, {"pair": "Co–Co", "distance_Å": 5.85, "neighbours": 2, "spins": "parallel", "J_meV": 1.6}, {"pair": "Co–Co", "distance_Å": 5.85, "neighbours": 8, "spins": "half opposed", "J_meV": 0.3}, {"pair": "Co–Co", "distance_Å": 6.54, "neighbours": 16, "spins": "25% opposed", "J_meV": {"from": -1.8, "to": 1.6}}, {"pair": "Co–Co", "distance_Å": 8.27, "neighbours": 8, "spins": "parallel", "J_meV": -0.4}, {"pair": "Co–Co", "distance_Å": 8.27, "neighbours": 8, "spins": "opposed", "J_meV": 0.16}, {"pair": "Co–Co", "distance_Å": 8.27, "neighbours": 4, "spins": "parallel", "J_meV": -0.09}]}, "measured": ["Measurements find no magnetic order, by magnetisation, on a single crystal (Kong et al., arXiv:1311.3321, 2013)."], "ground_state": {"method": "r²SCAN", "program": "dft", "energy_above_hull_meV_per_atom": 0, "magnetic_order": "antiferromagnetic"}, "notes_on_the_results": {"notes": ["With all its spins parallel, the crystal lies 25 meV per spin above this order in r²SCAN, which is far less than in the model. So its spins don't follow the model, and none of these values can be relied on.", "In this calculation it is a metal.", "All of one atom's couplings add up to: Co +94.9 meV. In such a sum each counts as positive where it favours this order. The model fades them out between 12 and 24 Å, and each sum is of the faded ones, though the chief couplings are given whole. Pairs that the crystal's symmetry relates have different couplings in this order, which no Heisenberg model on a rigid lattice would give. One cause may be that the order strains the cell, so that the pairs' lengths differ from those listed by up to 0.07 Å. The couplings are therefore averaged, and then add up to: Co +59.3 meV. In the model, parallel spins lie 67 meV per spin above this order, with the structure held.", "In the model this order is stable against every small turn, so no spiral, canting or other order lies lower. That is for the averaged couplings. With those that were calculated, a small turn lowers this order's energy. But the DFT code, with all the couplings that its k-mesh gives and none faded out, warned that the order is unstable. So it is doubtful that the order holds, though the model keeps it.", "In one direction its order has next to no stiffness, since its layers or chains are hardly coupled or since couplings cancel, and a lone layer or chain of such spins never quite orders. So the Monte Carlo's figure is only an estimate: the temperature at which the order spreads across the finite sample that was simulated, or across one of its layers. Whether and where the real crystal orders would depend on its anisotropy and on quantum fluctuations, which are left out. Couplings that oppose this order cancel 49% of those that favour it. The Monte Carlo's figure is sensitive to errors in that share.", "The magnons are from linear spin-wave theory without anisotropy. The long waves' speed in the slowest direction couldn't be settled. The higher magnons would be broadened by the electrons' spin flips. The model holds these small moments at a fixed size, so its magnons may be far off.", "The response is on a k-mesh of 675 points, with a smearing of 0.1 eV.", "Moments this small change their size as they turn, which the model leaves out, so the temperatures may be wrong by a factor of two or more.", "A metal's distant couplings converge slowly. In our test on 142 metals of up to 16 atoms, by the force theorem, a k-mesh 1.5 times as fine, with the couplings faded out by 36 Å, changed the mean-field temperature by a median 1%. It changed those stiffnesses and magnon speeds that we would give as values by a median 3%, and one in ten by over 14%, and it reversed the order's stability against small turns in 9 of the metals.", "The remaining notes are on the crystal's structure and ground state.", "In its magnetic order, a distortion strains the crystal by up to 1.2%, which is averaged out in the structure that is given."]}, "run_times": {"this_property": ["r²SCAN single point (10 atoms, 96 k-points, spin-polarised, light settings): 27 s on 4 vCPUs (Intel Xeon).", "r²SCAN single point with exchange couplings (10 atoms, 675 k-points, spin-polarised): 4.1 min on 16 vCPUs (Intel Xeon).", "UppASD, classical Heisenberg Monte Carlo temperature scan with the model's ground state and spin waves (4 spins and 2,680 couplings per cell, supercells of some thousands of spins): 5.7 min on 4 vCPUs (AMD EPYC).", "Together these used 90 vCPU-minutes."]}}